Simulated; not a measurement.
{"formula": "ZrCoSb", "space_group": "F-43m", "property": "the elastic constants, and the bulk, shear and Young's moduli", "method": {"name": "small strains, starting from the crystal as relaxed in PBE+U (U = 3.32 eV on Co)", "program": "our DFT code", "run_in": "PBE+U", "as_run": ["Our DFT code strained the relaxed crystal, in PBE+U."], "in_general": "The cell is strained slightly along each independent direction, its atoms are relaxed, and the elastic constants are read from the stresses, in the ground state's own method and magnetic order. The moduli are Hill's means for a dense polycrystal at 0 K. They say how a perfect crystal gives at first, and nothing of when it yields or breaks. Our DFT code, VASP or ABINIT gives the forces and stresses, and our own scripts fit the constants to them. Outside our DFT code they also relax the atoms, and they correct VASP's stress for its cutoff."}, "notes": ["Our DFT code strained the relaxed crystal, in PBE+U."], "structure": {"cell": {"a": 6.091}, "sites": [["Zr", "4a", 0, 0, 0], ["Co", "4c", 0.25, 0.25, 0.25], ["Sb", "4b", 0.5, 0.5, 0.5]], "relaxed_in": "PBE+U (U = 3.32 eV on Co)", "starting_structure": "a calculated one from the Open Quantum Materials Database"}, "values": {"bulk_modulus_in_GPa": 137, "shear_modulus_in_GPa": 79, "Young's_modulus_in_GPa": 198}, "notes_on_the_results": {"notes": ["Elastic constants in GPa (atoms relaxed under strains of about 1%): C₁₁ = 267, C₁₂ = 71.8, C₄₄ = 68.0.", "A polycrystal, by Hill's mean: bulk modulus 137 GPa, shear modulus 78.6 GPa, Young's modulus 198 GPa, Poisson's ratio 0.26."]}, "run_times": {"this_calculation": ["Our DFT code, PBE+U relaxation in a fixed cell for the elastic constants, 2 runs (3 atoms, 7×7×7 k-mesh, 3 steps): 9 s each on 4 vCPUs (Intel Xeon)."]}}